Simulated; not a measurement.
{"formula": "Ca2Pd2Al3", "space_group": "C2/m", "property": "electric field gradients and quadrupole couplings", "method": {"name": "r²SCAN", "program": "our DFT code", "known_error": "In our tests on 74 crystals, 83 quadrupole couplings of various elements lay typically 10% from the measured ones, and within 25% four times in five, though small ones can be far off."}, "notes": ["The gradients are for atoms at rest. Vzz is the tensor's principal value of largest size. A coupling is the size of eQVzz/h, for the isotope's tabulated quadrupole moment Q (Stone, IAEA, INDC(NDS)-0833, 2021). A site's number counts its element's sites in the structure's order.", "The gradient at Pd is what is left of large parts that cancel. In our repeats of gradients over 0.3 × 10²¹ V/m² that passed our other checks, our DFT code's and VASP's sizes differed by over a quarter at 3 of 36 sites of Pd and 12 of 55 of Pt."], "caution": "Some of these results are doubtful; see the notes after them.", "structure": {"cell": {"a": 10.626, "b": 4.187, "c": 7.276, "beta": 117.9}, "sites": [["Ca", "4i", 0.3604, 0, 0.2305], ["Pd", "4i", 0.3732, 0, 0.7938], ["Al", "2a", 0, 0, 0], ["Al", "4i", 0.1512, 0, 0.4377]], "relaxed_in": "r²SCAN", "starting_structure": "a calculated one from the Alexandria database"}, "values": {"sites": {"Ca": {"Vzz_1e21_V_per_m2": -3.5, "asymmetry": 0.47, "isotope": "43Ca", "quadrupole_coupling_size_MHz": 3.46, "highest_NQR_line_MHz": 0.724}, "Pd": {"Vzz_1e21_V_per_m2": 9.01, "asymmetry": 0.64, "isotope": "105Pd", "quadrupole_coupling_size_MHz": 144, "highest_NQR_line_MHz": 40.4}, "Al1": {"Vzz_1e21_V_per_m2": 4.05, "asymmetry": 0.84, "Vzz_axis": "at 89° to its shortest bond (to Pd)", "isotope": "27Al", "quadrupole_coupling_size_MHz": 14.4, "highest_NQR_line_MHz": 3.9}, "Al2": {"Vzz_1e21_V_per_m2": 2.43, "asymmetry": 0.43, "Vzz_axis": "at 73° to its shortest bond (to Pd)", "isotope": "27Al", "quadrupole_coupling_size_MHz": 8.62, "highest_NQR_line_MHz": 2.5}}}, "ground_state": {"method": "r²SCAN", "program": "our DFT code", "energy_above_hull_meV_per_atom": 1, "magnetic_order": "none"}, "notes_on_the_results": {"notes": ["By Löwdin's projections, Al1's p orbital along the axis of Vzz holds 0.73 electrons, and the two across it 0.86 each on average; Al2's p orbital along the axis of Vzz holds 0.77 electrons, and the two across it 0.81 each on average. These counts move charge from anions to cations, so they compare only between sites with like neighbours, and to about 0.03 electron. In our tests an imbalance of under 0.2 electron followed the gradient poorly.", "At Ca and Pd, a coarser mesh of k-points may change the gradient by up to a quarter, or by 0.04 × 10²¹ V/m² where it is small.", "Where the asymmetry is near 1, Vzz's sign and axis say little."]}, "run_times": {"this_property": ["Our DFT code, r²SCAN single point with electric field gradients, 2 runs (7 atoms): 12 s (1,323 k-points) and 20 s (2,916 k-points) on 16 vCPUs (AMD EPYC).", "Our DFT code, r²SCAN single point (7 atoms, 672 k-points): 9 s on 16 vCPUs (AMD EPYC).", "Together these used 11 vCPU-minutes."]}}